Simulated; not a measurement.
{"formula": "In(SeO3)F", "space_group": "P2_1/m", "property": "Bader charges", "method": {"name": "r²SCAN, with Bader's analysis of the density", "program": "our DFT code", "known_error": "In our tests on over 100 crystals, our DFT code's and VASP's mean charges of an element differed by 0.01 e in the median, and by about 0.3 e at most, in perchlorates, where our DFT code's match a calculation with all the electrons."}, "notes": ["A Bader charge is not an oxidation state: in a salt it's usually smaller, and in an alloy it also counts how the atoms share the space.", "Our own script averages the atoms' charges, and gives any maximum of the density on a bond between two like atoms of a non-metal or metalloid to those atoms.", "The remaining notes are on the crystal's structure and ground state.", "The gap in r²SCAN is typically 20 to 30% too narrow, by our tests."], "values": {"mean_charges_e": {"In": 2.15, "Se": 2.11, "O": -1.16, "F": -0.78}, "mean_basin_volumes_Å3": {"In": 11.1, "Se": 17.4, "O": 15.0, "F": 16.6}}, "structure": {"cell": {"a": 4.235, "b": 6.757, "c": 6.336, "beta": 95.54}, "sites": [["In", "2e", 0.0451, 0.25, 0.1266], ["Se", "2e", 0.8296, 0.25, 0.637], ["O", "2e", 0.1155, 0.25, 0.4714], ["O", "4f", 0.0421, 0.5722, 0.1787], ["F", "2e", 0.5433, 0.25, 0.1364]], "relaxed_in": "r²SCAN", "starting_structure": "a calculated one, made by putting other elements into a structure from the Materials Project or the Crystallography Open Database and relaxing it with the learned potential PET-OMat"}, "ground_state": {"method": "r²SCAN", "program": "our DFT code", "energy_above_hull_meV_per_atom": 10, "magnetic_order": "none"}, "notes_on_the_results": {"notes": ["The remaining notes are on the crystal's structure and ground state.", "The crystal lies 10 meV per atom above another structure of this formula, one from OQMD in space group P-1."]}, "run_times": {"this_property": ["Our DFT code, r²SCAN single point with Bader charges (12 atoms, 216 k-points): 28 s on 4 vCPUs (AMD EPYC)."]}}